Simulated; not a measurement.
{"formula": "C11H14BCoF4", "space_group": "Cc", "property": "spin–orbit splittings at the band edges", "method": {"name": "r²SCAN with spin–orbit coupling", "program": "dft", "known_error": "In our tests on 11 semiconductors with no atom heavier than tellurium, r²SCAN's split-off energies were typically 5% under the measured ones (in Carrier and Wei, arXiv:cond-mat/0403409), while its gaps are usually too narrow, and its spin splittings have had only one test against measurement (Sakano et al., arXiv:1205.3005)."}, "notes": ["The bands, and so the gap, were made self-consistent with spin–orbit coupling, with no atom moved.", "Coordinates of k are in the reciprocal axes of the conventional cell.", "The remaining notes are on the crystal's structure and ground state.", "In a crystal of molecules, the gap in r²SCAN+rVV10 was typically 35 to 45% narrower than by G₀W₀ in our tests."], "values": {"r²SCAN_gap_without_the_coupling_eV": 2.74, "r²SCAN_gap_with_the_coupling_eV": 2.73, "valence_top_at": "Γ", "conduction_bottom_at": "zone-boundary point k = (1, 0, 0)", "valence_spin_splitting_meV": 0, "valence_spin_splitting_coefficient_α_eV_Å": "under 0.05", "conduction_spin_splitting_meV": 0, "conduction_spin_splitting_coefficient_α_eV_Å": "under 0.05"}, "structure": {"cell": {"a": 11.071, "b": 10.397, "c": 9.421, "beta": 91.45}, "sites": [["Co", "4a", -0.0003, 0.2491, 0.0054], ["B", "4a", 0.0513, 0.3208, 0.5092], ["C", "4a", 0.1286, 0.11, 0.017], ["C", "4a", 0.1343, 0.1885, 0.1402], ["C", "4a", 0.1468, 0.1918, 0.8967], ["C", "4a", 0.1559, 0.3182, 0.0961], ["C", "4a", 0.165, 0.3194, 0.9463], ["C", "4a", 0.3649, 0.3622, 0.4039], ["C", "4a", 0.3741, 0.2283, 0.6627], ["C", "4a", 0.3738, 0.237, 0.3471], ["C", "4a", 0.377, 0.1213, 0.4275], ["C", "4a", 0.3849, 0.1174, 0.5781], ["C", "4a", 0.3965, 0.4738, 0.3112], ["H", "4a", 0.1107, 0.0079, 0.0138], ["H", "4a", 0.1202, 0.1587, 0.2484], ["H", "4a", 0.1432, 0.1632, 0.7864], ["H", "4a", 0.1567, 0.4011, 0.1646], ["H", "4a", 0.1729, 0.4039, 0.881], ["H", "4a", 0.3001, 0.3843, 0.4839], ["H", "4a", 0.3009, 0.2954, 0.646], ["H", "4a", 0.3154, 0.4928, 0.7533], ["H", "4a", 0.4018, 0.2271, 0.2379], ["H", "4a", 0.4078, 0.221, 0.7713], ["H", "4a", 0.3996, 0.0334, 0.3721], ["H", "4a", 0.4221, 0.0293, 0.6231], ["H", "4a", 0.4304, 0.4447, 0.8735], ["H", "4a", 0.4627, 0.448, 0.2321], ["F", "4a", 0.0807, 0.3914, 0.3883], ["F", "4a", 0.0982, 0.1958, 0.4998], ["F", "4a", 0.1009, 0.3813, 0.6308], ["F", "4a", 0.4253, 0.1852, 0.0185]], "relaxed_in": "r²SCAN+rVV10", "starting_structure": "a measured one from the Crystallography Open Database"}, "ground_state": {"method": "r²SCAN+rVV10", "program": "dft", "energy_above_hull_meV_per_atom": 112, "magnetic_order": "none"}, "notes_on_the_results": {"notes": ["Without the coupling, neither edge is a threefold level that lies clear of the other bands, so no split-off energy is given.", "Spins at the valence edge: the band's two branches lie within 1 meV of each other. Near Γ they have no splitting that is linear in k, or one with a coefficient under 0.05 eV Å. The fit gives about 0.018, which is too small to be resolved here.", "Spins at the conduction edge: the band's two branches lie within 1 meV of each other. Near the zone-boundary point k = (1, 0, 0) they have no splitting that is linear in k, or one with a coefficient under 0.05 eV Å. The fit gives about 0.008, which is too small to be resolved here.", "The remaining notes are on the crystal's structure and ground state.", "Its volume ends 8% smaller than in the measured structure from which it began. The calculation leaves out thermal and zero-point expansion."]}, "run_times": {"this_property": ["r²SCAN single point, 2 runs (62 atoms): 7 s (18 k-points) and 24 s (75 k-points) on 16 vCPUs (AMD EPYC).", "r²SCAN single point with band energies, 2 runs (62 atoms, 18 k-points): 15 s (bands at 19 k-points) and 18 s (bands at 52 k-points) on 16 vCPUs (AMD EPYC).", "r²SCAN+SOC single point with band energies (62 atoms, 18 k-points, with a search for the band edges over many further k-points): 86 s on 16 vCPUs (AMD EPYC).", "Together these used 40 vCPU-minutes."]}}